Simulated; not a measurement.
{"formula": "BiAsO3", "space_group": "P2_1/c", "property": "Bader charges", "method": {"name": "r²SCAN, with Bader's analysis of the density", "program": "our DFT code", "known_error": "In our tests on over 100 crystals, our DFT code's and VASP's mean charges of an element differed by 0.01 e in the median, and by about 0.3 e at most, in perchlorates, where our DFT code's match a calculation with all the electrons."}, "notes": ["A Bader charge is not an oxidation state: in a salt it's usually smaller, and in an alloy it also counts how the atoms share the space.", "Our own script averages the atoms' charges, and gives any maximum of the density on a bond between two like atoms of a non-metal or metalloid to those atoms.", "The values leave out spin–orbit coupling.", "The remaining notes are on the crystal's structure and ground state.", "With spin–orbit coupling a gap in r²SCAN is usually too narrow, so it needn't be nearer the real one than the gap without."], "values": {"mean_charges_e": {"Bi": 1.96, "As": 1.74, "O": -1.24}, "mean_basin_volumes_Å3": {"Bi": 20.0, "As": 15.4, "O": 15.0}}, "structure": {"cell": {"a": 6.751, "b": 7.445, "c": 7.624, "beta": 122.77}, "sites": [["Bi", "4e", 0.2151, 0.2107, 0.325], ["As", "4e", 0.2718, 0.6234, 0.1522], ["O", "4e", 0.0274, 0.7299, 0.5681], ["O", "4e", 0.2125, 0.0024, 0.8157], ["O", "4e", 0.4885, 0.2582, 0.1727]], "relaxed_in": "r²SCAN", "starting_structure": "a calculated one from the Alexandria database"}, "ground_state": {"method": "r²SCAN", "program": "our DFT code", "energy_above_hull_meV_per_atom": 52, "magnetic_order": "none"}, "notes_on_the_results": {"notes": ["The remaining notes are on the crystal's structure and ground state.", "The crystal lies 52 meV per atom above another structure of this formula, one built by analogy with a form of SbAsO₃, in space group P2_1/c too but with its atoms arranged differently.", "Without spin–orbit coupling, a wide gap in r²SCAN of an oxide of Bi is typically within about 10% of the measured edge of absorption."]}, "run_times": {"this_property": ["Our DFT code, r²SCAN single point with Bader charges (20 atoms, 120 k-points): 17 s on 16 vCPUs (AMD EPYC)."]}}